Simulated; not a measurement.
{"formula": "Li2ThSnSe4", "space_group": "P2/m", "property": "orbital make-up of the electronic states", "method": {"name": "r²SCAN+rVV10, with Löwdin's projections of the states", "program": "our DFT code", "known_error": "In our tests on 61 crystals, our DFT code and VASP agreed within 0.05 eV on a centre and 1 point on a share nine times in ten, but another choice of orbitals often changes a share by 10 to 60% of itself, and typically moves a centre by 0.1 eV, or by 0.3 for an early metal's d and 0.7 for a metal's p."}, "notes": ["Our DFT code projects the states on free atoms' orbitals, made orthogonal by Löwdin's method, and our own script averages over energy, so counts and shares are approximate.", "A shell's centre is the mean energy of the middle 80% of its filled states, over all its element's atoms, and its marks are the means around their 10% and 90% points. Its count includes its share of the bonds, so a formally empty shell has one too.", "Energies are from the valence-band top, and states are counted down to −12 eV, or −17 for Th 6d, Sn 5s, Sn 5p and Se 4p. A shell may have gaps between its marks, so its centre is a mean and needn't be a level. Weight in a distant band can pull a mark far out, and the centre too.", "The shares of the highest filled and the lowest empty state are means over any states that are degenerate with them. Those within 0.3 eV can differ, since a flatter band nearby can outweigh that state.", "In reality the 5f states of Th are much changed by spin–orbit coupling and by correlation, which are left out, so their figures are only a rough guide.", "The rest of the states lies in shells that aren't named, such as most elements' outer s, or in no orbital, as between the atoms. Most metals' empty p shells aren't projected on, so their neighbours' counts and shares take in part of that weight.", "The d shell of Th is wide enough to take in part of the neighbours' states, so its weight in the filled states can be too high.", "The f shell of Th is empty in the free atom, so its count is mixed in from other states, and its weight in the filled states depends much on the projection.", "r²SCAN puts the empty f levels of Th too low, so their share of the lowest empty states can be too high.", "These states are calculated without spin–orbit coupling, which would split Se 4p, Sn 5p, Th 5f and Th 6d."], "caution": "The crystal's structure or ground state is in some doubt; see the notes after the results.", "values": {"filled_shells": {"Th 6d": {"electrons_per_atom": 2.3, "centre_eV": null, "lower_mark_eV": null, "upper_mark_eV": -1.5}, "Th 5f": {"electrons_per_atom": 0.6, "centre_eV": -2.16, "lower_mark_eV": -3.6, "upper_mark_eV": -1.1}, "Sn 5s": {"electrons_per_atom": 1.9, "centre_eV": -5.41, "lower_mark_eV": -8.4, "upper_mark_eV": -0.4}, "Sn 5p": {"electrons_per_atom": 1.7, "centre_eV": null, "lower_mark_eV": null, "upper_mark_eV": -2.3}, "Se 4p": {"electrons_per_atom": 4.7, "centre_eV": -2.82, "lower_mark_eV": -4.5, "upper_mark_eV": -1.4}}, "shares_within_0.3_eV_of_the_valence_band_top_percent": {"Se 4p": 57, "Sn 5s": 27, "Th 6d": 8, "Th 5f": 4, "Sn 5p": 1, "the rest": 3}, "shares_within_0.3_eV_of_the_conduction_band_bottom_percent": {"Th 6d": 74, "Se 4p": 10, "Th 5f": 7, "the rest": 9}, "shares_of_the_highest_filled_state_percent": {"Se 4p": 60, "Sn 5s": 27, "Th 5f": 9, "the rest": 3}, "shares_of_the_lowest_empty_state_percent": {"Th 6d": 81, "Se 4p": 9, "the rest": 10}}, "structure": {"cell": {"a": 6.805, "b": 4.201, "c": 7.332, "beta": 110.22}, "sites": [["Li", "1a", 0, 0, 0], ["Li", "1f", 0, 0.5, 0.5], ["Th", "1e", 0.5, 0.5, 0], ["Sn", "1g", 0.5, 0, 0.5], ["Se", "2m", 0.2409, 0, 0.7528], ["Se", "2n", 0.2413, 0.5, 0.2373]], "relaxed_in": "r²SCAN+rVV10", "starting_structure": "a calculated one from the Alexandria database"}, "ground_state": {"method": "r²SCAN+rVV10", "program": "our DFT code", "energy_above_hull_meV_per_atom": 51, "magnetic_order": "none"}, "notes_on_the_results": {"notes": ["Part of Th 6d lies far down, among the s bands, which pull its lower mark down to −12.5 eV, and can pull its centre too, which comes out at −4.24 eV, so neither is given as a value.", "Part of Sn 5p lies far down, among the s bands, which pull its lower mark down to −12.2 eV, and can pull its centre too, which comes out at −4.43 eV, so neither is given as a value.", "The remaining notes are on the crystal's structure and ground state.", "At its size, the gap in r²SCAN+rVV10 is typically 20 to 40% too narrow, by our tests, and can be under half the real one."]}, "run_times": {"this_property": ["Our DFT code, r²SCAN+rVV10 single point with density of states (8 atoms, 96 k-points, 936-point k-mesh for the density of states): 30 s on 16 vCPUs (Intel Xeon)."]}}